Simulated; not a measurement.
{"film": "amorphous In–Zn oxide (In:Zn = 2:1)", "defect": "one added H", "method": "Plane-wave PAW DFT in VASP 6.6.1, with the potentials In_d, Ga_d_GW, Zn, O and H, at 450 eV, in a periodic amorphous cell of about 72 metal atoms, made self-consistent at the one k-point (¼, ¼, ¼). Each run begins with a rough one in PBEsol, which in a charged cell gives a BRMIX warning, as it starts from neutral atoms. Every run is a single point at a structure that r²SCAN relaxed in our DFT code, in a cell that a learned potential had quenched. A defect's structure is a minimum from a search about one site. It needn't be the lowest there, nor its charge the stable one. The cell has one defect for about 100 O, and a uniform background cancels any charge. Its O are matched to the perfect film's by the least movement, which also names any vacant site, and a distance from the defect is from the nearest of that site and its H. The O K edge is the absorption of X-rays by one O's 1s electron, in the dipole approximation, as the mean of three polarisations. The cell is made self-consistent, without spin, with a whole 1s electron or half of one taken from that O and from the cell, in the meta-GGA r²SCAN or LAK. With that density held, the empty levels are found at four special k-points. A line's energy is its level, plus the cost in total energy of the whole hole in the same functional, plus one constant for each method, which puts crystalline ZnO's highest peak at 537.6 eV, the median of seven published spectra, which span 1.1 eV. Lines are Gaussians, 1 eV wide at half height, and there are no vibrations or excitations of a second electron. Everything is for 528 to 548 eV. The edge is where the cross-section first reaches 0.25 Mb, the mean energy is weighted by it, and a peak is a maximum that stands out by 3% of the highest. An initial-state shift is the depth of r²SCAN's 1s level with no hole, less the mean in the perfect cell. For that, the levels of the half of the atoms that lie furthest from the defect are aligned with the perfect cell's. The O is the hydroxyl's, or at a vacancy the one within 4 Å whose level the vacancy changes most, up or down. It's compared with the O at the same site of the perfect film. A film's spectrum would be the mean over all its O. The initial-state shifts aren't corrected for the charged defect's periodic images or background. In, Ga and Zn count as bonded to O within 2.65, 2.35 and 2.5 Å, and to H within 2.45, 2.2 and 2.25, and H to O within 1.3.", "film's_making": "The film is modelled by 8 cubic, periodic and stoichiometric cells of 168 atoms, with no surface and no hydrogen of their own. A learned potential cooled each from a melt, at 30 K/ps from 1,900 to 700 K, at no pressure. Most compositions were cooled more slowly, but those like this one then tend to crystallise. r²SCAN relaxed the cells to zero pressure, though a cube keeps a shear stress of about 1 GPa, and aged them: it put a vacancy (neutral, and +2) or a proton at each O, or a hydride beside each metal atom, relaxed, undid that and relaxed again, and kept any form that was over 0.04 eV lower with no O–O or metal–metal bond. A wider search can still find lower ones. A sputtered or ALD film isn't made so, and its structure may differ.", "known_errors": "At three sites in r²SCAN with a whole hole, a 3×3×3 mesh in place of the four k-points changed the cross-section by 1% on average, and moved the edge and peaks by at most 0.1 eV, though a faint peak can come or go. No larger cell was tried, and no second code has repeated a spectrum.", "lab_check": "Six measured peaks of crystalline β-Ga₂O₃, In₂O₃ and Mg(OH)₂ were compared with our nearest ones. On the scale that we had fixed beforehand, from the highest peaks of ZnO and MgO, r²SCAN's with a whole hole were 1.0 eV off on average, or 30% of the peaks' spacing, which misses our bar of 15%. That matched different peaks of MgO, so after seeing the spectra we set the scale here on ZnO alone. On it the miss is 0.5 eV (15%) with a whole hole in either functional, which is no fresh test. Half a hole does as well on the oxides, but gives no separate first peak in the hydroxide. The heights weren't checked, and we found no measured spectrum of a film like these or of a defect.", "series": "O K edges: added H atoms in amorphous In–Zn oxide (In:Zn = 2:1)", "cell": {"name": "cell 6, site 112", "atoms_with_no_defect": "In48 Zn24 O96", "side_Å": 13.01, "film's_density_g/cm³": 6.48}, "charge": "+1", "hydrogen_is": "a hydroxyl", "atoms_within_4_Å_of_the_defect_or_described_below,_by_their_numbers_in_this_cell,_xyz_in_Å": "H 168: 0.00 0.00 0.00; O 124: 0.27 0.46 -0.83; O 119: -0.48 -0.36 1.67; Zn 64: 1.30 0.29 2.03; In 37: 0.33 -0.79 -2.49; In 25: 0.47 2.58 -0.51; In 26: -2.28 0.53 1.29; O 141: 2.06 -1.46 1.31; O 145: -1.43 2.42 0.61; O 156: 1.84 1.98 1.19; Zn 48: 2.79 -1.08 -0.43; O 144: 1.61 -2.25 -1.71; O 72: -2.65 -1.76 0.81; O 107: -1.11 -2.23 -2.16; In 36: -1.08 -2.31 2.15; Zn 50: -2.62 -2.14 -1.06; O 112: -3.56 1.11 -0.21; Zn 60: 3.40 1.68 -0.06; O 114: 0.02 -3.71 0.89; O 88: 2.32 2.67 -1.52; O 83: -1.07 3.24 -1.94; O 87: 3.69 0.26 -1.43; O 116: -0.97 0.31 -3.86", "about_this_form": ["The film doesn't go back once this defect is undone, so its changes include a lasting rearrangement."], "O": "atom 124", "is": "a hydroxyl's O", "neighbours_(and_how_many_O_each_metal_has)": "In at 2.07 Å (5 O), In at 2.15 Å (6 O); H at 0.989 Å", "from_the_defect_Å": 0.99, "in_the_perfect_film": "Zn at 1.96 Å (4 O), In at 2.04 Å (5 O), In at 2.13 Å (6 O)", "moved_from_there_Å": 0.18, "initial-state_shift_in_r²SCAN_eV": 0.52, "of_which_the_change_from_the_perfect_film_eV": 0.96, "absorption_in_the_perfect_film": {"cross-section_in_Mb_at_every_0.5_eV_from_528_eV": {"r²SCAN, whole hole": "0.00 0.00 0.00 0.00 0.02 0.06 0.12 0.22 0.40 0.64 0.85 0.93 0.84 0.67 0.62 0.64 0.75 0.94 1.00 0.92 0.77 0.64 0.54 0.46 0.42 0.40 0.37 0.33 0.31 0.30 0.29 0.30 0.31 0.31 0.33 0.37 0.41 0.38 0.36 0.39 0.40", "r²SCAN, half a hole": "0.00 0.00 0.01 0.02 0.05 0.09 0.15 0.27 0.44 0.64 0.83 0.96 0.84 0.68 0.64 0.71 0.84 1.00 1.15 1.17 1.04 0.89 0.74 0.66 0.61 0.55 0.46 0.40 0.37 0.34 0.36 0.38 0.37 0.37 0.39 0.43 0.42 0.39 0.41 0.42 0.42", "LAK, whole hole": "0.00 0.00 0.00 0.01 0.02 0.06 0.13 0.22 0.40 0.65 0.85 0.91 0.85 0.71 0.64 0.63 0.74 0.89 0.94 0.87 0.73 0.61 0.52 0.44 0.40 0.38 0.36 0.33 0.31 0.30 0.29 0.30 0.31 0.31 0.33 0.37 0.40 0.38 0.36 0.38 0.39"}, "peaks_in_eV_(and_Mb)": {"r²SCAN, whole hole": "533.5 (0.93), 536.9 (1.00), 546.0 (0.41)", "r²SCAN, half a hole": "533.5 (0.96), 537.3 (1.18), 545.6 (0.44)", "LAK, whole hole": "533.5 (0.91), 536.9 (0.94), 546.0 (0.40)"}, "edge_eV": {"r²SCAN, whole hole": 531.6, "r²SCAN, half a hole": 531.44, "LAK, whole hole": 531.59}, "mean_energy_eV": {"r²SCAN, whole hole": 538.3, "r²SCAN, half a hole": 538.41, "LAK, whole hole": 538.27}}, "absorption_with_the_defect": {"cross-section_in_Mb_at_every_0.5_eV_from_528_eV": {"r²SCAN, whole hole": "0.00 0.00 0.00 0.00 0.00 0.00 0.00 0.01 0.03 0.06 0.11 0.20 0.39 0.62 0.82 0.91 0.86 0.87 0.98 1.14 1.33 1.25 1.10 1.02 0.89 0.69 0.58 0.49 0.41 0.39 0.40 0.38 0.31 0.25 0.24 0.24 0.26 0.28 0.30 0.34 0.39", "r²SCAN, half a hole": "0.00 0.00 0.00 0.00 0.00 0.00 0.01 0.03 0.05 0.08 0.13 0.22 0.33 0.48 0.72 0.82 0.68 0.61 0.69 0.83 1.01 1.15 1.25 1.34 1.31 1.15 1.04 0.85 0.68 0.60 0.57 0.52 0.43 0.37 0.33 0.31 0.33 0.34 0.36 0.39 0.41", "LAK, whole hole": "0.00 0.00 0.00 0.00 0.00 0.00 0.00 0.01 0.02 0.06 0.10 0.17 0.35 0.58 0.80 0.93 0.93 0.93 0.98 1.11 1.29 1.23 1.06 0.97 0.87 0.70 0.58 0.50 0.42 0.38 0.39 0.38 0.33 0.26 0.24 0.24 0.25 0.28 0.30 0.32 0.37"}, "peaks_in_eV_(and_Mb)": {"r²SCAN, whole hole": "535.5 (0.91), 538.1 (1.33)", "r²SCAN, half a hole": "535.4 (0.83), 539.6 (1.35)", "LAK, whole hole": "538.1 (1.30)"}, "edge_eV": {"r²SCAN, whole hole": 533.65, "r²SCAN, half a hole": 533.63, "LAK, whole hole": 533.76}, "mean_energy_eV": {"r²SCAN, whole hole": 539.2, "r²SCAN, half a hole": 539.87, "LAK, whole hole": 539.21}}, "change_from_the_perfect_film_eV": {"edge": {"r²SCAN, whole hole": 2.05, "r²SCAN, half a hole": 2.19, "LAK, whole hole": 2.17}, "mean energy": {"r²SCAN, whole hole": 0.91, "r²SCAN, half a hole": 1.46, "LAK, whole hole": 0.94}}, "run_times": ["r²SCAN ground state, with core levels and field gradients, in VASP, 2 runs (168 to 169 atoms): 589 to 622 s each on 16 vCPUs (Intel Xeon).", "r²SCAN single point with a core hole, and its absorption at that density, in VASP, 2 runs (168 to 169 atoms): 2,267 to 2,388 s each on 16 vCPUs (Intel Xeon).", "r²SCAN single point with half a core hole, and its absorption at that density, in VASP, 2 runs (168 to 169 atoms): 1,955 to 1,989 s each on 16 vCPUs (AMD EPYC, Intel Xeon).", "LAK single point with a core hole, and its absorption at that density, in VASP, 2 runs (168 to 169 atoms): 2,302 to 2,665 s each on 16 vCPUs (AMD EPYC).", "LAK ground state, with core levels and field gradients, in VASP, 2 runs (168 to 169 atoms): 744 to 813 s each on 16 vCPUs (AMD EPYC, Intel Xeon)."]}